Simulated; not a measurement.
{"formula": "UPd5Al2", "space_group": "I4/mmm", "property": "optical response and colour of a metal", "method": {"name": "r²SCAN", "program": "dft", "known_error": "In our tests on 21 metals, its reflectance near 633 nm missed the measured one by 4 percentage points in the median, but by 19 to 28 in copper, TiN and AuAl₂, and in an earlier test by 38 in VN."}, "notes": ["The spectrum is that of independent particles, without local fields or spin–orbit coupling. The free electrons' damping isn't calculated, but taken as 0.1 eV. The transitions between bands are smeared by 0.1 eV, and their lifetimes, which would smooth peaks and dips, are left out.", "A reflectance is a flat surface's at normal incidence, and the colour is that of its mirror reflection in daylight. They and ε are means over polarisations. The film is free-standing and has that mean ε, and the sunlight is AM1.5G. The sphere is far smaller than the wavelength, and a value for a range is a mean over photon energy. The dip is the lowest clear local minimum from 390 to 750 nm, and its place is only rough.", "These are the figures of the magnetic order that is given, and can change much with that order. The plasma energy and colour can be far off if the moments are false. Correlation, which makes the electrons of a narrow f band heavier, is left out, so the real plasma energies are probably lower. r²SCAN misplaces the f levels of uranium, so the transitions from or to them are unreliable.", "The lowest plasmon is taken as the first energy at which ε₁ rises through zero with an ε₂ under 2, or under 5 if that zero is sharp. The strongest peak of energy loss can lie far higher. Over 8 eV ε₁ often grazes zero, so the plasmon can be many eV wide, and another zero could have counted. Its energy hasn't been tested against measurement.", "The remaining notes are on the crystal's structure and ground state.", "A partly filled 5f shell has several states in r²SCAN, and a calculation can end in one that is up to 0.1 eV per atom above the lowest, with another gap and another ranking of the magnetic orders. In our tests, r²SCAN's volumes for metals with moments on uranium ran from 4% too small to 7% too large.", "DFT can miss strong correlation in the 5f bands of uranium, so the real states at the Fermi level may be quite different.", "r²SCAN can give a metal moments that are too large, or that the real one lacks, and can choose the wrong order."], "caution": "The crystal's structure or ground state is in some doubt; see the notes after the results.", "values": {"unscreened_plasma_energy_of_free_electrons_eV": 3.46, "least_unscreened_plasma_energy_over_polarisations_eV": 2.68, "polarisation_of_plasmon_and_onset": "across c", "lowest_plasmon_eV": 12.39, "interband_onset_eV": null, "reflectance_percent": {"450 nm": 50, "550 nm": 47, "633 nm": 45, "650 nm": 46}, "permittivity_at_633_nm": {"ε1": 4.8, "ε2": 15}, "dip_in_reflectance": {"wavelength_nm": 620, "reflectance_percent": 44}, "interband_ε2": {"0.5 eV": 49, "0.75 eV": 29, "1 eV": 24, "1.25 eV": 21, "1.5 eV": 24, "2 eV": 15, "3 eV": 16, "5 eV": 9.4}, "colour_CIELAB": {"L*": 74, "a*": -1, "b*": -3, "C*": 3}, "sunlight_absorbed_by_an_opaque_piece_percent": 47, "daylight_through_a_10_nm_film_percent": 26, "width_of_hyperbolic_range_eV": 0.0, "absorption_of_a_small_sphere_in_water_um2_per_um3": {"400 to 700 nm": 13, "700 to 1350 nm": 6.0}, "mean_interband_ε2_from_800_to_2500_nm": 26}, "structure": {"cell": {"a": 4.159, "c": 14.902}, "sites": [["U", "2a", 0, 0, 0], ["Pd", "2b", 0, 0, 0.5], ["Pd", "8g", 0, 0.5, 0.1457], ["Al", "4e", 0, 0, 0.2537]], "relaxed_in": "r²SCAN", "starting_structure": "a calculated one from the Materials Project"}, "ground_state": {"method": "r²SCAN", "program": "dft", "energy_above_hull_meV_per_atom": 2, "magnetic_order": "ferromagnetic", "kind_of_order_is_decided_in_this_method": false}, "notes_on_the_results": {"notes": ["The free electrons' plasma energy is 3.46 eV (3.8 across c and 2.7 along c). The plasmon is given for light polarised across c, where the crystal conducts best. That polarisation's ε₁ first rises through zero at 1.16 eV, but with an ε₂ of 16 that is too damped to count as a plasmon. The lowest zero that is sharp, or has little loss, is the plasmon at 12.39 eV.", "Up to 8 eV, the mean ε₂ of the transitions between bands has a local peak of 19 at 2.5 eV. For light polarised across c, the ε₂ of the transitions between bands is already over 1 at 0.3 eV, the lowest energy that is looked at, so no onset is given. A clear window, in which it stays under 1 just above the plasmon, is looked for only where the plasmon lies under 5 eV.", "The absorption of a small sphere of it in water has no strong, clear peak between 0.5 and 5 eV, but rises to 52 μm² per μm³ by 5 eV. The sphere's plasmon needs ε₁ near −3.5 and a small ε₂.", "From 0.47 eV to 1.15 eV, ε₁ is negative for one polarisation and positive for another, and that is the widest of several such stretches. But to count as hyperbolic it has to be larger in size than ε₂ in both, and no such range is 0.05 eV wide. Within that stretch it comes nearest at 0.64 eV, where ε is −40 + 38i across c and 22 + 35i along c.", "The remaining notes are on the crystal's structure and ground state.", "The ground state's moments on uranium are the spins alone, without the orbital moments that spin–orbit coupling brings. The real moments on uranium, and their order, may be quite different, and in many such metals they vanish.", "The magnetic order is undecided, since the lowest states are too close to rank with confidence."]}, "run_times": {"this_property": ["r²SCAN single point with independent-particle optics (8 atoms, 784 k-points, 77 empty bands, spin-polarised): 68 min on 4 vCPUs (AMD EPYC)."]}}